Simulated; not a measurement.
{"formula": "MnCu6Ge2", "space_group": "C2/m", "property": "orbital make-up of the electronic states", "method": {"name": "r²SCAN, with Löwdin's projections of the states", "program": "our DFT code", "known_error": "In our tests on 61 crystals, our DFT code and VASP agreed within 0.05 eV on a centre and 1 point on a share nine times in ten, but another choice of orbitals often changes a share by 10 to 60% of itself, and typically moves a centre by 0.1 eV, or by 0.3 for an early metal's d and 0.7 for a metal's p."}, "notes": ["Our DFT code projects the states on free atoms' orbitals, made orthogonal by Löwdin's method, and our own script averages over energy, so counts and shares are approximate.", "A shell's centre is the mean energy of the middle 80% of its filled states, over all its element's atoms, and its marks are the means around their 10% and 90% points. Its count includes its share of the bonds, so a formally empty shell has one too.", "Energies are from the Fermi level, and states are counted down to −12 eV, or −17 for Ge 4s and Ge 4p. A shell may have gaps between its marks, so its centre is a mean and needn't be a level. Weight in a distant band can pull a mark far out, and the centre too.", "Densities of states are of both spins, and are converged to about 5%, except beside narrow peaks and in dips. Those at the Fermi level are averaged over about 0.1 eV, so beside a steep edge they take in its tail.", "The rest of the states lies in shells that aren't named, such as most elements' outer s, or in no orbital, as between the atoms. Most metals' empty p shells aren't projected on, so their neighbours' counts and shares take in part of that weight.", "The remaining notes are on the crystal's structure and ground state.", "r²SCAN can give a metal moments that are too large, or that the real one lacks, and can choose the wrong order."], "caution": "The crystal's structure or ground state is in some doubt; see the notes after the results.", "values": {"filled_shells": {"Mn 3d": {"electrons_per_atom": 5.6, "centre_eV": -3.18, "lower_mark_eV": -5.1, "upper_mark_eV": -1.2}, "Cu 3d": {"electrons_per_atom": 9.7, "centre_eV": -3.27, "lower_mark_eV": -4.6, "upper_mark_eV": -2.1}, "Ge 4s": {"electrons_per_atom": 1.6, "centre_eV": -8.89, "lower_mark_eV": -11.1, "upper_mark_eV": -2.1}, "Ge 4p": {"electrons_per_atom": 3.4, "centre_eV": -3.85, "lower_mark_eV": -6.7, "upper_mark_eV": -0.6}}, "states_at_the_fermi_level_per_eV_per_atom": 0.32, "mean_states_per_eV_per_atom_in_ranges_from_the_fermi_level": {"−1.5 to 0 eV": 0.42, "−0.3 to 0 eV": 0.37, "0 to 0.3 eV": 0.3, "0 to 1.5 eV": 0.33}, "shares_at_the_fermi_level_percent": {"Ge 4p": 34, "Cu 3d": 23, "Mn 3d": 15, "Ge 4s": 3, "the rest": 25}, "states_at_the_fermi_level_per_eV_per_atom_of_its_element": {"Mn 3d": 0.42, "Cu 3d": 0.11, "Ge 4s": 0.043, "Ge 4p": 0.48}}, "structure": {"cell": {"a": 5.483, "b": 11.95, "c": 3.904, "beta": 113.02}, "sites": [["Mn", "2a", 0, 0, 0], ["Cu", "4i", 0.3476, 0, 0.6705], ["Cu", "8j", 0.1609, 0.3397, 0.8299], ["Ge", "4h", 0, 0.1555, 0.5]], "relaxed_in": "r²SCAN", "starting_structure": "a calculated one from the Alexandria database"}, "ground_state": {"method": "r²SCAN", "program": "our DFT code", "energy_above_hull_meV_per_atom": 95, "magnetic_order": "antiferromagnetic"}, "notes_on_the_results": {"notes": ["Within 1.5 eV of the Fermi level the density of states, per eV and atom and averaged over about 0.1 eV, is highest (0.54) at the lower end of that range. Within 1.5 eV of the Fermi level it is lowest (0.30) at +0.10 eV.", "The remaining notes are on the crystal's structure and ground state.", "In its magnetic order, a distortion strains the crystal by up to 1.5% and shifts atoms by up to 0.07 Å, which is averaged out in the structure that is given."]}, "run_times": {"this_property": ["Our DFT code, r²SCAN single point with density of states (18 atoms, 216 k-points, 1,309-point k-mesh for the density of states, spin-polarised): 4.3 min on 16 vCPUs (Intel Xeon)."]}}